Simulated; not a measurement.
{"formula": "Ba2Bi2O5", "space_group": "P2_1/c", "property": "point defect", "of": {"defect": "Bi on Ba's site"}, "method": {"name": "r²SCAN supercell at one k-point, searched from several starting structures in PBEsol, corrected for its size, and set against HSE06's band edges", "program": "VASP 6.6.1, with our DFT code for the band edges and the permittivity, and pydefect 0.10.1 for the correction", "known_error": "This sort of defect wasn't checked systematically, but donors' levels deeper than 0.1 eV were 0.4 eV from measured ones on average, and anion vacancies' 0.6 eV; formation energies were 0.5 eV off for Schottky and Frenkel pairs, nearly all in halides, and a like calculation of neutral oxygen vacancies was 0.8 eV off."}, "notes": ["Charges from +3 to +1 were calculated, in a supercell of 54 atoms whose images lie 9.7 Å apart. There, at one mean-value k-point, away from Γ, VASP relaxed 16 defect structures with PBEsol, and then, with r²SCAN, the best at each charge that the defect held. A relaxation stops, often at its first step in the second functional, once it is predicted to gain under 4 meV more in the first or 8 meV in the second, and that gain is counted. One that runs out of steps may have up to 50 meV left. The size correction (after Kumagai and Oba) uses a static permittivity of 16 to 69 by axis.", "The band edges are HSE06's, by our DFT code, 2.9 eV apart. Aligned by the mean electrostatic potential, HSE06's valence-band top lies 0.47 eV below r²SCAN's, and its conduction-band bottom 0.16 eV above r²SCAN's, whose gap is 2.31 eV with the supercell's settings. These values leave out spin–orbit coupling, which narrows the ground state's gap by 0.12 eV. Unless it is said below, a deep level stays put while those edges move, so its depth changes by that edge's shift.", "The remaining notes are on the crystal's structure and ground state.", "With spin–orbit coupling a gap in r²SCAN is usually too narrow, so it needn't be nearer the real one than the gap without."], "caution": "Some of these results are doubtful; see the notes after them.", "structure": {"cell": {"a": 7.415, "b": 7.543, "c": 6.167, "beta": 100.4}, "sites": [["Ba", "4e", 0.3664, 0.0759, 0.2243], ["Bi", "4e", 0.1293, 0.6199, 0.2298], ["O", "2a", 0, 0, 0], ["O", "4e", 0.3089, 0.7313, 0.961], ["O", "4e", 0.3138, 0.0874, 0.7567]], "relaxed_in": "r²SCAN", "starting_structure": "a calculated one from the Materials Project"}, "values": {"stable_charges": null, "transition_levels": null, "formation_energy_with_fermi_level_at_valence_band_top_eV": null, "formation_energy_with_fermi_level_in_mid_gap_eV": null}, "ground_state": {"method": "r²SCAN", "program": "our DFT code", "energy_above_hull_meV_per_atom": 0, "magnetic_order": "none"}, "notes_on_the_results": {"notes": ["The defect's levels aren't settled, since at a charge of +3 the whole cell rearranged. Started from the same rearrangement, the perfect supercell gains nothing that matters in PBEsol, so the rearrangement is the defect's own, and reaches too far for this cell.", "The study goes on without counting those runs of the defect, so none of the numbers below is settled. That leaves no calculated state at a charge of +3, though one there may be stable. It may lie far lower, so any formation energy below may be far too high, and any charge beyond those that were calculated is a guess. As the Fermi level rises through the gap, the defect's charge goes from +2 to +1, then 0. (+2/+1) lies 0.53 eV above the valence-band top and 2.41 eV below the conduction-band bottom. (+1/0) lies 2.62 eV above the valence-band top and 0.31 eV below the conduction-band bottom: its electron traps itself on and around one Bi (one with 4 O neighbours). That comes from the closed shell's own orbital, counted from the band edge, which avoids the self-interaction that spreads such a carrier. This level moves with that edge, so HSE06's shift is no part of its depth. In our tests an electron that spreads this far over its neighbours came out up to 1 eV deeper than in HSE06, where that charge often wasn't stable. But one of the defect's orbitals is on the border between those that move with their band edge and those that don't, which leaves its level (+2/+1) unsettled.", "At a charge of +2, with one unpaired electron and 74% of the atoms' spin on four O and one Bi, it has 6 O at 2.18 to 2.88 Å, where Ba had 7 O at 2.58 to 3.05 Å (of which 1 O is now 3.58 Å away), and lies 0.4 Å off the site, and one O atom has moved 0.9 Å off its site. At a charge of +1, it has 6 O at 2.21 to 2.94 Å, where Ba had 7 O at 2.58 to 3.05 Å (of which 1 O is now 3.49 Å away), and lies 0.4 Å off the site. At a charge of 0 the defect has the trapped electron. 32% of its orbital is on one Bi, with 16% on another Bi and 20% in all on two O, up to 5.7 Å away. The first Bi's 4 bonds to O, of 2.08 to 2.41 Å, lengthen by between 0.02 and 0.29 Å.", "Formation energy, not settled: 0.27 eV with the Fermi level in mid-gap (−1.73 eV at the valence-band top and 1.42 eV at the conduction-band bottom), under the conditions of growth that favour the defect most, with chemical potentials, counted from the elements at 0 K, of 0.00 eV for Bi and −3.73 eV for Ba, in equilibrium with elemental Bi and solid BaBi₂O₄ (structure by analogy). Under the conditions that favour it least, it costs 1.25 eV more. Where the energy is below zero, the defect would form until it had moved the Fermi level.", "At a charge of +2 the defect can capture an electron from the conduction-band bottom, which frees 2.41 eV. Its luminescence isn't settled, since its level (+2/+1) turns on whether one of its orbitals moves with a band edge, which is in doubt, so these numbers are only for information. The atoms then move, by 4.4 amu^½ Å in mass-weighted distance, and give 0.72 eV to phonons, so the emission peaks at 1.69 eV. Of that relaxation, 0.24 eV is the correction for the cell's size, mostly for the ions' polarisation beyond it. The motion and its forces are only those within the cell. By the forces that set off that motion, the phonons' mean energy is 44 meV, and so the Huang–Rhys factor is 16. That makes the band 0.42 eV wide at half its height in the cold, and 0.51 eV at 300 K. The two states' parabolas cross 0.98 eV up, which is the classical barrier to capture without light. Any error in HSE06's gap passes into these energies.", "At a charge of +3 at least one starting structure didn't settle, or rearranged the whole cell, and is left out. No run was made at a negative charge, since the search stops where PBEsol shows no level of the defect's own for more electrons, so such a state isn't ruled out.", "These further numbers aren't settled. A state at a charge of +3 isn't counted, since the whole cell rearranged. If it is counted, then by r²SCAN's own states, at +3, +2 and +1, without the trapped one, (+3/+1) lies 0.61 eV above the valence-band top.", "Places off the site weren't searched at a charge of +3, and so small an ion may lie lower at one. Only the nearest neighbours are listed, so longer bonds may be left out.", "The remaining notes are on the crystal's structure and ground state.", "Learned potentials relaxed some other structures of this formula and put them higher, and DFT didn't calculate them, so one may still be lower.", "Without spin–orbit coupling, a wide gap in r²SCAN of an oxide of Bi is typically within about 10% of the measured edge of absorption."]}, "run_times": {"this_property": ["Our DFT code, r²SCAN single point (18 atoms, 36 k-points): 12 s on 4 vCPUs (AMD EPYC).", "Our DFT code, HSE06 single point with band energies (18 atoms, 36 k-points, bands at 6 k-points): 2.6 min on 16 vCPUs (AMD EPYC).", "Our DFT code, r²SCAN single point with band energies (18 atoms, 60 k-points, bands at 4 k-points): 21 s on 4 vCPUs (AMD EPYC).", "Our DFT code, r²SCAN DFPT Γ-point phonons, permittivity and Born charges with their ground state (18 atoms, 48 k-points, further k-points of its own for the field's response): 74 s on 16 vCPUs (AMD EPYC).", "Our DFT code, r²SCAN DFPT Γ-point phonons with their ground state (18 atoms, 160 k-points): 1.9 min on 16 vCPUs (AMD EPYC).", "pydefect, finite-size charge corrections, 26 runs: 2 to 5 s each on 4 vCPUs (AMD EPYC), summing to 83 s.", "Its runs, timed or not, include those on the perfect crystal, and any on an element, but not those behind its hull of competing phases."]}}